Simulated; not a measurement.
{"material": "MgCu₂ on InP(110)", "family": "metallic compounds on III–V and II–VI semiconductors", "design": {"semiconductor": "InP", "face": "(110)", "contact": "MgCu2"}, "name": "MgCu₂ on InP(110)", "semiconductor": "InP", "semiconductor_face": "(110)", "contact": "MgCu2", "contact_structure": "relaxed from COD 1524810", "contact_space_group": "Fd-3m", "spin": "none, so any magnetic order is left out", "terminating_element": null, "segregated_element": null, "method": "Periodic cells of alternating semiconductor and contact, each with two interfaces and its own orientation of the contact, which takes the strain. The learned potential PET-MAD chose each cell's endings and arrangement. Our DFT code then relaxed all but the semiconductor's middle in r²SCAN (PAW, 480 eV). A barrier joins r²SCAN's Fermi level to the bulk's HSE06 band edges through the electrostatic potential in that middle, with spin–orbit coupling in the valence edge. It and the interface energy are means of the cell's two interfaces. The interface energy is against the bulk semiconductor and the strained contact, whose strain energy is the learned potential's, at the chemical potentials given, which are in the middle of any range that is left free, and against the pure element for any added atoms. That with no reservoir has each cell at the potentials that favour it least, of those that the two crystals allow. A relaxation has settled once its forces are under 0.12 eV/Å and the next step promises under 0.03 eV, or once they are under 0.35 eV/Å and two steps have gained under 0.03 eV.", "check_against_measurements": {"summary": "This method failed its comparison with measurements on such contacts. Against 47 published barriers of cleanly laid contacts on III–V crystals, nearly all pure metals and two on an antimony-covered face, it was 0.30 eV off (root mean square), and 0.19 eV too low on average. The difference between two contacts on one crystal was 0.22 eV off, which is worse than the 0.17 eV of predicting none, though the difference between two semiconductors under one metal did beat that. These compounds, the ordered alloys and interface energies are unchecked. So these values are this method's, and aren't known to be a real contact's.", "properties": {}}, "notes": ["every interface is clean and at 0 K; the search lets the outer 3 to 4 Å of each crystal mix, which for a reactive metal can take up most or all of the contact, as that may be only 11 Å thick", "the search is short and can miss the lowest arrangement, and the barriers have no image lowering or band bending", "the k-mesh is shifted to leave out the zone's centre, so states at a band's very edge aren't sampled; a negative barrier means that the Fermi level lies in the band, and its size is rough", "VASP supplied the band edges' small steps from the k-mesh to the true extrema, and the spin–orbit shift"], "caution": "Some of these results are doubtful; see the notes after them.", "electron_barrier_eV": 0.23, "hole_barrier_eV": 1.11, "hse06_band_gap_eV": 1.34, "interface_energy_J_per_m2": 0.4, "interface_energy_with_no_reservoir_J_per_m2": 0.62, "values_are": "means over the cells", "cells_without_a_result": 0, "barrier_standard_error_eV": 0.08, "barrier_standard_error_is": "from the 0.14 eV by which such a contact's cells usually scatter", "chemical_potentials_against_the_elements_eV": {"In": -0.38, "P": -0.38, "Mg": -0.19, "Cu": -0.1}, "cells": [{"contact_face": "(110)", "contact_strains_percent": [3.9, 3.9], "area_angstrom2": 73.9, "formula": "Cu45In39Mg27P42", "electron_barrier_eV": 0.14, "hole_barrier_eV": 1.19, "interface_energy_J_per_m2": 0.33, "rough_electron_barriers_at_the_semiconductors_upper_and_lower_faces_from_the_field_in_its_middle_eV": [0.22, 0.07], "k_mesh": [4, 4, 1], "largest_force_eV_per_angstrom": 0.057, "relaxation_settled": true, "thickest_mixed_layer_angstrom": 2.5, "contact_atoms": 72, "contact_atoms_over_3.6_angstrom_from_the_semiconductors": 42, "structure_from_the_learned_potential": {"lattice_angstrom": [[4.174, 5.904, 0.0], [-8.349, 5.904, 0.0], [0.015, -2.675, 42.265]], "species": ["Mg", "Mg", "Mg", "Cu", "Cu", "Mg", "Cu", "Cu", "Cu", "Cu", "Cu", "Cu", "Cu", "Cu", "In", "Mg", "Cu", "Mg", "Mg", "Cu", "Mg", "Mg", "In", "In", "P", "P", "P", "Cu", "P", "P", "P", "In", "In", "In", "In", "In", "In", "P", "P", "P", "P", "P", "P", "In", "In", "In", "In", "In", "In", "P", "P", "P", "In", "In", "In", "P", "P", "P", "In", "In", "In", "P", "P", "P", "In", "In", "In", "P", "P", "P", "In", "In", "In", "P", "P", "P", "In", "In", "In", "P", "P", "P", "In", "In", "P", "In", "P", "P", "P", "In", "In", "P", "In", "P", "In", "In", "P", "P", "In", "P", "Mg", "Mg", "P", "P", "P", "Mg", "Mg", "Cu", "Cu", "Mg", "Cu", "Mg", "Cu", "Cu", "Cu", "Cu", "Cu", "Cu", "Cu", "Mg", "Mg", "Cu", "Cu", "Mg", "Mg", "Cu", "Cu", "Cu", "Cu", "Cu", "Cu", "Cu", "Cu", "Mg", "Mg", "Mg", "Mg", "Cu", "Cu", "Cu", "Cu", "Cu", "Cu", "Cu", "Cu", "Mg", "Mg", "Mg", "Mg", "Cu", "Cu", "Cu", "Cu"], "cartesian_positions_angstrom": [[-0.541, 4.346, -18.045], [0.509, 1.447, -18.032], [-4.685, 7.263, -18.038], [-2.143, 8.825, -18.043], [-0.007, 7.314, -18.004], [-3.618, 4.392, -18.015], [-4.179, 10.29, -17.955], [2.1, 5.874, -17.92], [-6.271, 5.139, -16.782], [2.112, 3.714, -16.725], [-2.142, 6.643, -16.756], [-2.18, 2.051, -16.515], [-6.228, 7.384, -15.87], [-2.02, 4.413, -15.821], [-0.647, 8.757, -15.765], [0.497, 5.827, -15.711], [0.011, 2.867, -15.695], [-3.702, 8.714, -15.651], [3.741, 5.908, -15.624], [-4.174, 5.746, -15.593], [-2.135, 6.412, -13.999], [-6.185, 5.871, -13.883], [-2.055, 2.601, -13.818], [2.012, 3.085, -13.792], [-0.161, 4.572, -13.558], [-4.08, 4.464, -13.503], [-4.056, 10.297, -13.513], [-1.976, 9.096, -13.315], [-6.267, 7.424, -11.604], [-2.038, 7.54, -11.607], [2.095, 7.38, -11.524], [4.152, 5.896, -11.41], [-0.016, 5.955, -11.38], [-4.09, 5.994, -11.356], [-2.078, 2.967, -9.422], [2.086, 2.948, -9.412], [-2.068, 8.896, -9.402], [0.01, 4.425, -9.37], [-4.175, 10.325, -9.361], [-4.152, 4.456, -9.356], [2.088, 7.393, -7.333], [-2.073, 7.392, -7.334], [-6.26, 7.377, -7.329], [0.009, 5.913, -7.28], [4.167, 5.916, -7.276], [-4.163, 5.927, -7.267], [-2.087, 8.855, -5.218], [-6.262, 8.855, -5.218], [-2.087, 2.952, -5.218], [-4.174, 4.428, -5.218], [-4.174, 10.331, -5.218], [0.0, 4.428, -5.218], [-4.174, 5.904, -3.131], [-4.174, 11.807, -3.131], [0.0, 5.904, -3.131], [-2.087, 7.38, -3.131], [-6.262, 7.38, -3.131], [2.087, 7.38, -3.131], [-2.087, 8.855, -1.044], [-6.262, 8.855, -1.044], [-2.087, 2.952, -1.044], [-4.174, 4.428, -1.044], [-4.174, 10.331, -1.044], [0.0, 4.428, -1.044], [-4.174, 5.904, 1.044], [-8.349, 5.904, 1.044], [0.0, 5.904, 1.044], [-2.087, 7.38, 1.044], [-6.262, 7.38, 1.044], [2.087, 7.38, 1.044], [-2.087, 8.855, 3.131], [-6.262, 8.855, 3.131], [-2.087, 2.952, 3.131], [-4.174, 4.428, 3.131], [-4.174, 10.331, 3.131], [0.0, 4.428, 3.131], [-4.174, 5.904, 5.218], [-8.349, 5.904, 5.218], [0.0, 5.904, 5.218], [-2.087, 7.38, 5.218], [-6.262, 7.38, 5.218], [2.087, 7.38, 5.218], [-2.096, 2.997, 7.228], [-2.076, 8.872, 7.292], [-0.005, 4.433, 7.294], [-6.283, 8.838, 7.315], [-4.17, 4.468, 7.347], [-4.186, 10.306, 7.333], [2.106, 7.302, 9.215], [-0.014, 5.903, 9.369], [-4.165, 5.96, 9.448], [-6.315, 7.313, 9.396], [-4.197, 11.696, 9.484], [-2.07, 7.448, 9.433], [-2.15, 2.954, 11.121], [-2.068, 9.055, 11.439], [0.066, 4.435, 11.448], [-4.086, 4.604, 11.615], [-6.235, 8.598, 11.573], [-4.325, 10.369, 11.722], [-1.842, 5.211, 12.958], [1.853, 5.48, 13.125], [-2.15, 2.119, 13.5], [-6.244, 6.972, 13.647], [-2.191, 7.797, 13.662], [-4.631, 4.813, 14.501], [-3.696, 10.453, 14.438], [-4.216, 7.574, 14.714], [2.077, 3.201, 14.799], [-0.187, 1.694, 14.858], [-0.003, 4.656, 15.104], [0.12, 7.475, 14.906], [-2.129, 6.068, 15.247], [-2.229, 3.638, 15.479], [2.23, 5.338, 15.851], [-6.206, 6.876, 15.975], [-2.172, 8.57, 15.815], [4.197, 6.143, 17.135], [2.071, 7.569, 17.09], [-4.651, 9.122, 17.106], [-3.749, 6.155, 17.225], [-6.256, 4.693, 17.122], [-0.018, 9.105, 17.072], [0.606, 3.178, 17.263], [-0.506, 6.082, 17.335], [2.11, 5.401, 18.32], [-2.102, 8.334, 18.234], [-2.066, 3.926, 18.131], [-6.253, 6.884, 18.345], [0.007, 4.635, 19.534], [-4.164, 7.627, 19.543], [-2.105, 6.115, 19.513], [2.121, 3.197, 19.553], [-3.634, 10.576, 19.536], [0.567, 7.665, 19.533], [-0.535, 1.665, 19.543], [-4.725, 4.613, 19.532], [-2.097, 3.886, 20.615], [-6.258, 6.875, 20.731], [-2.059, 8.354, 20.651], [2.08, 5.396, 20.749], [0.012, 9.075, 21.887], [4.179, 6.126, 21.916], [-2.077, 10.56, 21.895], [2.094, 7.608, 21.902], [0.556, 3.212, 21.914], [-3.637, 6.152, 21.885], [-0.534, 6.105, 21.887], [-4.714, 9.056, 21.921], [-2.095, 8.337, 23.053], [2.112, 5.417, 23.192], [-6.252, 6.88, 23.127], [-2.07, 3.936, 23.052]]}, "structure_relaxed_in_r2scan": {"lattice_angstrom": [[4.174, 5.904, 0.0], [-8.349, 5.904, 0.0], [0.013, -2.668, 42.37]], "species": ["Mg", "Mg", "Mg", "Cu", "Cu", "Mg", "Cu", "Cu", "Cu", "Cu", "Cu", "Cu", "Cu", "Cu", "In", "Mg", "Cu", "Mg", "Mg", "Cu", "Mg", "Mg", "In", "In", "P", "P", "P", "Cu", "P", "P", "P", "In", "In", "In", "In", "In", "In", "P", "P", "P", "P", "P", "P", "In", "In", "In", "In", "In", "In", "P", "P", "P", "In", "In", "In", "P", "P", "P", "In", "In", "In", "P", "P", "P", "In", "In", "In", "P", "P", "P", "In", "In", "In", "P", "P", "P", "In", "In", "In", "P", "P", "P", "In", "In", "P", "In", "P", "P", "P", "In", "In", "P", "In", "P", "In", "In", "P", "P", "In", "P", "Mg", "Mg", "P", "P", "P", "Mg", "Mg", "Cu", "Cu", "Mg", "Cu", "Mg", "Cu", "Cu", "Cu", "Cu", "Cu", "Cu", "Cu", "Mg", "Mg", "Cu", "Cu", "Mg", "Mg", "Cu", "Cu", "Cu", "Cu", "Cu", "Cu", "Cu", "Cu", "Mg", "Mg", "Mg", "Mg", "Cu", "Cu", "Cu", "Cu", "Cu", "Cu", "Cu", "Cu", "Mg", "Mg", "Mg", "Mg", "Cu", "Cu", "Cu", "Cu"], "cartesian_positions_angstrom": [[-0.515, 4.356, -18.109], [0.512, 1.44, -18.073], [-4.69, 7.257, -18.079], [-2.164, 8.833, -18.094], [-0.011, 7.303, -18.043], [-3.637, 4.388, -18.073], [-4.187, 10.286, -18.015], [2.105, 5.877, -17.974], [-6.267, 5.142, -16.857], [2.103, 3.732, -16.788], [-2.151, 6.642, -16.786], [-2.204, 2.023, -16.526], [-6.226, 7.392, -15.893], [-2.026, 4.4, -15.924], [-0.659, 8.771, -15.765], [0.475, 5.801, -15.719], [-0.001, 2.852, -15.788], [-3.725, 8.714, -15.663], [3.752, 5.911, -15.643], [-4.178, 5.743, -15.614], [-2.134, 6.387, -14.017], [-6.195, 5.874, -13.905], [-2.041, 2.649, -13.828], [2.002, 3.093, -13.815], [-0.139, 4.601, -13.528], [-4.113, 4.472, -13.47], [-4.05, 10.3, -13.506], [-2.001, 9.104, -13.273], [-6.269, 7.43, -11.573], [-2.042, 7.528, -11.585], [2.105, 7.4, -11.509], [4.156, 5.896, -11.41], [-0.002, 5.963, -11.373], [-4.107, 5.994, -11.347], [-2.069, 2.97, -9.424], [2.086, 2.943, -9.415], [-2.073, 8.886, -9.41], [0.016, 4.433, -9.348], [-4.177, 10.322, -9.35], [-4.155, 4.446, -9.343], [2.092, 7.399, -7.32], [-2.074, 7.395, -7.318], [-6.26, 7.382, -7.312], [0.011, 5.917, -7.283], [4.169, 5.915, -7.287], [-4.163, 5.924, -7.275], [-2.087, 8.855, -5.218], [-6.262, 8.855, -5.218], [-2.087, 2.952, -5.218], [-4.174, 4.428, -5.218], [-4.174, 10.331, -5.218], [0.0, 4.428, -5.218], [-4.174, 5.904, -3.131], [-4.174, 11.807, -3.131], [0.0, 5.904, -3.131], [-2.087, 7.38, -3.131], [-6.262, 7.38, -3.131], [2.087, 7.38, -3.131], [-2.087, 8.855, -1.044], [-6.262, 8.855, -1.044], [-2.087, 2.952, -1.044], [-4.174, 4.428, -1.044], [-4.174, 10.331, -1.044], [0.0, 4.428, -1.044], [-4.174, 5.904, 1.044], [-8.349, 5.904, 1.044], [0.0, 5.904, 1.044], [-2.087, 7.38, 1.044], [-6.262, 7.38, 1.044], [2.087, 7.38, 1.044], [-2.087, 8.855, 3.131], [-6.262, 8.855, 3.131], [-2.087, 2.952, 3.131], [-4.174, 4.428, 3.131], [-4.174, 10.331, 3.131], [0.0, 4.428, 3.131], [-4.174, 5.904, 5.218], [-8.349, 5.904, 5.218], [0.0, 5.904, 5.218], [-2.087, 7.38, 5.218], [-6.262, 7.38, 5.218], [2.087, 7.38, 5.218], [-2.099, 2.999, 7.239], [-2.077, 8.874, 7.297], [-0.005, 4.436, 7.286], [-6.28, 8.841, 7.321], [-4.173, 4.472, 7.336], [-4.188, 10.313, 7.318], [2.103, 7.305, 9.21], [-0.018, 5.904, 9.379], [-4.162, 5.958, 9.455], [-6.314, 7.316, 9.373], [-4.2, 11.696, 9.485], [-2.074, 7.453, 9.414], [-2.153, 2.943, 11.138], [-2.088, 9.05, 11.435], [0.056, 4.434, 11.442], [-4.093, 4.592, 11.596], [-6.239, 8.594, 11.562], [-4.342, 10.386, 11.697], [-1.841, 5.228, 12.967], [1.843, 5.459, 13.133], [-2.156, 2.091, 13.492], [-6.227, 6.993, 13.625], [-2.211, 7.812, 13.644], [-4.63, 4.821, 14.491], [-3.692, 10.446, 14.427], [-4.209, 7.578, 14.728], [2.079, 3.195, 14.827], [-0.181, 1.692, 14.85], [-0.006, 4.646, 15.112], [0.107, 7.455, 14.89], [-2.127, 6.07, 15.263], [-2.236, 3.612, 15.469], [2.22, 5.337, 15.876], [-6.198, 6.875, 15.969], [-2.146, 8.58, 15.798], [4.21, 6.125, 17.14], [2.087, 7.567, 17.093], [-4.636, 9.12, 17.105], [-3.759, 6.145, 17.224], [-6.254, 4.695, 17.159], [-0.016, 9.101, 17.082], [0.589, 3.154, 17.268], [-0.488, 6.1, 17.336], [2.115, 5.405, 18.337], [-2.104, 8.318, 18.222], [-2.067, 3.903, 18.148], [-6.245, 6.88, 18.352], [0.008, 4.642, 19.539], [-4.168, 7.611, 19.574], [-2.094, 6.117, 19.523], [2.107, 3.195, 19.571], [-3.645, 10.573, 19.549], [0.584, 7.67, 19.551], [-0.545, 1.653, 19.568], [-4.724, 4.604, 19.539], [-2.079, 3.902, 20.647], [-6.263, 6.872, 20.738], [-2.062, 8.36, 20.646], [2.076, 5.392, 20.785], [0.019, 9.09, 21.922], [4.17, 6.113, 21.944], [-2.084, 10.56, 21.913], [2.097, 7.623, 21.947], [0.552, 3.213, 21.944], [-3.641, 6.15, 21.921], [-0.522, 6.098, 21.918], [-4.723, 9.069, 21.957], [-2.108, 8.341, 23.057], [2.112, 5.429, 23.255], [-6.261, 6.868, 23.151], [-2.077, 3.937, 23.123]]}}, {"contact_face": "(111)", "contact_strains_percent": [-2.0, -4.0], "area_angstrom2": 98.6, "formula": "Cu65In49Mg41P52", "electron_barrier_eV": 0.34, "hole_barrier_eV": 1.0, "interface_energy_J_per_m2": 0.38, "rough_electron_barriers_at_the_semiconductors_upper_and_lower_faces_from_the_field_in_its_middle_eV": [0.14, 0.54], "k_mesh": [4, 2, 1], "largest_force_eV_per_angstrom": 0.045, "relaxation_settled": true, "thickest_mixed_layer_angstrom": 2.3, "contact_atoms": 106, "contact_atoms_over_3.6_angstrom_from_the_semiconductors": 68, "structure_from_the_learned_potential": {"lattice_angstrom": [[-8.349, 0.0, 0.0], [-4.174, -11.807, 0.0], [1.295, -1.425, 41.371]], "species": ["Cu", "Cu", "Cu", "Cu", "Cu", "Cu", "Cu", "Cu", "Cu", "Cu", "Cu", "Cu", "Cu", "Cu", "Cu", "Mg", "Mg", "Mg", "Mg", "Mg", "Cu", "Cu", "Cu", "Cu", "In", "Cu", "In", "In", "Mg", "P", "P", "P", "P", "Mg", "Mg", "Mg", "Mg", "P", "P", "In", "In", "P", "In", "In", "P", "P", "P", "P", "P", "In", "In", "In", "In", "In", "In", "In", "In", "P", "P", "P", "P", "In", "In", "In", "In", "P", "P", "P", "P", "In", "In", "In", "In", "P", "P", "P", "P", "In", "In", "In", "In", "P", "P", "P", "P", "In", "In", "In", "In", "P", "P", "P", "P", "In", "In", "In", "In", "P", "P", "P", "P", "In", "In", "P", "In", "P", "In", "P", "P", "In", "P", "P", "P", "In", "In", "In", "P", "P", "In", "In", "In", "In", "P", "P", "P", "Mg", "In", "In", "P", "P", "P", "P", "Mg", "Mg", "Mg", "Mg", "Mg", "Cu", "Cu", "Cu", "Cu", "Cu", "Mg", "Mg", "Mg", "Mg", "Mg", "Cu", "Cu", "Cu", "Cu", "Cu", "Cu", "Cu", "Cu", "Cu", "Cu", "Cu", "Cu", "Cu", "Cu", "Cu", "Mg", "Mg", "Mg", "Mg", "Mg", "Cu", "Cu", "Cu", "Cu", "Cu", "Mg", "Mg", "Mg", "Mg", "Mg", "Cu", "Cu", "Cu", "Cu", "Cu", "Cu", "Cu", "Cu", "Cu", "Cu", "Cu", "Cu", "Cu", "Cu", "Cu", "Mg", "Mg", "Mg", "Mg", "Mg", "Cu", "Cu", "Cu", "Cu", "Cu", "Mg", "Mg", "Mg", "Mg", "Mg"], "cartesian_positions_angstrom": [[-7.63, -5.613, -15.642], [-7.614, -8.022, -15.626], [-9.757, -6.817, -15.628], [-7.66, -3.265, -15.604], [-7.622, -0.87, -15.592], [-7.619, -10.353, -15.588], [-3.466, -0.904, -15.595], [-3.466, -5.606, -15.601], [-9.719, -11.539, -15.581], [-5.554, -4.427, -15.598], [-5.53, -9.16, -15.576], [-1.4, -2.066, -15.571], [-3.474, -3.253, -15.525], [-11.802, -10.338, -15.496], [-3.462, -7.984, -15.461], [-9.734, -4.455, -14.134], [-5.507, -6.698, -14.109], [-5.557, -2.12, -14.061], [-5.646, -11.443, -14.017], [-9.67, -9.35, -13.996], [-7.028, -4.447, -13.517], [-6.843, -9.083, -13.499], [-11.099, -11.584, -13.442], [-2.816, -6.671, -13.464], [-8.365, -6.946, -13.313], [-4.231, -4.414, -13.303], [-8.266, -2.03, -13.162], [-2.897, -2.046, -13.021], [-4.106, -8.99, -12.814], [-10.442, -10.21, -11.648], [-2.227, -4.316, -11.628], [-6.189, -10.133, -11.616], [-5.975, -4.217, -11.558], [-8.299, -11.612, -11.526], [-4.15, -5.934, -11.163], [-4.18, -11.633, -11.12], [-8.248, -5.268, -11.045], [-8.346, -7.27, -9.484], [-4.145, -1.295, -9.455], [-10.374, -8.819, -9.393], [-6.308, -8.794, -9.384], [-8.358, -1.527, -9.355], [-6.161, -2.814, -9.385], [-2.176, -2.882, -9.373], [-4.157, -7.464, -9.283], [-6.25, -4.402, -7.343], [-2.09, -4.424, -7.323], [-10.419, -10.334, -7.322], [-6.266, -10.317, -7.318], [-8.342, -5.908, -7.31], [-0.004, -0.003, -7.301], [-4.161, 0.01, -7.283], [-4.176, -5.895, -7.277], [-6.262, -2.952, -5.218], [-2.087, -2.952, -5.218], [-6.262, -8.855, -5.218], [-10.436, -8.855, -5.218], [-8.349, -7.38, -5.218], [-4.174, -7.38, -5.218], [-4.174, -1.476, -5.218], [-8.349, -1.476, -5.218], [-4.174, 0.0, -3.131], [0.0, 0.0, -3.131], [-4.174, -5.904, -3.131], [-8.349, -5.904, -3.131], [-6.262, -4.428, -3.131], [-2.087, -4.428, -3.131], [-6.262, -10.331, -3.131], [-10.436, -10.331, -3.131], [-6.262, -8.855, -1.044], [-10.436, -8.855, -1.044], [-2.087, -2.952, -1.044], [-6.262, -2.952, -1.044], [-4.174, -1.476, -1.044], [-8.349, -1.476, -1.044], [-4.174, -7.38, -1.044], [-8.349, -7.38, -1.044], [-4.174, -5.904, 1.044], [-8.349, -5.904, 1.044], [0.0, 0.0, 1.044], [-4.174, 0.0, 1.044], [-6.262, -10.331, 1.044], [-10.436, -10.331, 1.044], [-2.087, -4.428, 1.044], [-6.262, -4.428, 1.044], [-2.087, -2.952, 3.131], [-6.262, -2.952, 3.131], [-10.436, -8.855, 3.131], [-6.262, -8.855, 3.131], [-4.174, -7.38, 3.131], [-8.349, -7.38, 3.131], [-8.349, -1.476, 3.131], [-4.174, -1.476, 3.131], [0.0, 0.0, 5.218], [-4.174, 0.0, 5.218], [-8.349, -5.904, 5.218], [-4.174, -5.904, 5.218], [-2.087, -4.428, 5.218], [-6.262, -4.428, 5.218], [-10.436, -10.331, 5.218], [-6.262, -10.331, 5.218], [-6.275, -8.848, 7.269], [-6.285, -2.923, 7.272], [-4.169, -7.395, 7.279], [-2.078, -2.941, 7.293], [-8.367, -7.39, 7.314], [-10.44, -8.89, 7.324], [-4.182, -1.482, 7.335], [-8.354, -1.451, 7.337], [-4.175, -5.826, 9.279], [-6.281, -10.368, 9.314], [-6.3, -4.425, 9.34], [-2.043, -4.408, 9.396], [-8.34, -5.956, 9.417], [-4.194, 0.002, 9.421], [-0.026, -0.027, 9.466], [-10.455, -10.344, 9.49], [-4.254, -7.409, 11.244], [-6.344, -8.921, 11.408], [-10.389, -8.649, 11.425], [-6.405, -3.108, 11.492], [-2.05, -3.012, 11.536], [-4.259, -1.604, 11.54], [-8.284, -7.277, 11.593], [-8.351, -1.356, 11.726], [-6.535, -0.016, 13.054], [-5.979, -10.994, 13.294], [-4.238, -6.024, 13.316], [-2.126, -4.477, 13.625], [-4.13, -0.903, 13.652], [-6.352, -4.422, 13.708], [-10.644, -9.446, 13.869], [-8.402, -6.077, 13.88], [-4.254, -3.355, 14.908], [-8.557, -1.187, 15.044], [-8.497, -10.46, 15.057], [-4.321, -8.339, 15.111], [-5.732, -1.102, 15.406], [-5.642, -5.953, 15.49], [-9.782, -8.192, 15.539], [-1.562, -3.494, 15.55], [-5.728, -10.584, 15.723], [-7.111, -3.605, 16.07], [-2.796, -5.864, 16.103], [-7.094, -8.143, 16.18], [-11.287, -10.639, 16.173], [-2.899, -1.075, 16.202], [-7.056, -1.157, 17.503], [-4.969, -2.309, 17.496], [-9.154, -2.308, 17.512], [-9.162, -11.745, 17.559], [-9.141, -7.008, 17.549], [-4.965, -4.666, 17.537], [-4.968, -7.023, 17.591], [-11.223, -8.198, 17.607], [-2.894, -3.488, 17.599], [-7.046, -5.839, 17.601], [-9.157, -9.378, 17.646], [-4.957, -9.386, 17.658], [-9.147, -4.652, 17.647], [-7.08, -10.555, 17.696], [-4.978, -11.754, 17.701], [-11.233, -10.583, 19.154], [-7.057, -8.214, 19.17], [-2.886, -5.846, 19.121], [-7.053, -3.489, 19.095], [-2.89, -1.14, 19.159], [-4.295, -3.485, 19.617], [-8.422, -1.179, 19.633], [-8.483, -10.596, 19.68], [-4.263, -8.192, 19.663], [-8.442, -5.876, 19.638], [-5.663, -1.142, 20.167], [-5.654, -10.584, 20.203], [-9.835, -8.214, 20.195], [-5.656, -5.848, 20.176], [-1.48, -3.498, 20.18], [-5.66, -3.497, 21.683], [-1.477, -1.143, 21.697], [-9.834, -10.587, 21.727], [-5.655, -8.219, 21.699], [-9.831, -5.856, 21.686], [-3.573, -4.673, 21.676], [-7.742, -2.321, 21.7], [-7.747, -11.768, 21.71], [-3.566, -9.399, 21.715], [-7.745, -7.043, 21.702], [-3.572, -2.32, 21.691], [-11.917, -11.766, 21.704], [-7.748, -9.406, 21.706], [-3.568, -7.033, 21.703], [-7.745, -4.679, 21.687], [-5.658, -1.139, 23.213], [-5.652, -10.595, 23.208], [-9.834, -8.224, 23.228], [-5.66, -5.856, 23.21], [-1.486, -3.498, 23.222], [-2.866, -5.841, 23.734], [-7.046, -3.487, 23.746], [-2.876, -1.138, 23.744], [-11.197, -10.587, 23.784], [-7.041, -8.24, 23.735], [-4.263, -3.508, 24.264], [-8.418, -1.14, 24.297], [-8.437, -10.596, 24.303], [-4.251, -8.226, 24.252], [-8.438, -5.855, 24.242]]}, "structure_relaxed_in_r2scan": {"lattice_angstrom": [[-8.349, 0.0, 0.0], [-4.174, -11.807, 0.0], [1.282, -1.39, 41.405]], "species": ["Cu", "Cu", "Cu", "Cu", "Cu", "Cu", "Cu", "Cu", "Cu", "Cu", "Cu", "Cu", "Cu", "Cu", "Cu", "Mg", "Mg", "Mg", "Mg", "Mg", "Cu", "Cu", "Cu", "Cu", "In", "Cu", "In", "In", "Mg", "P", "P", "P", "P", "Mg", "Mg", "Mg", "Mg", "P", "P", "In", "In", "P", "In", "In", "P", "P", "P", "P", "P", "In", "In", "In", "In", "In", "In", "In", "In", "P", "P", "P", "P", "In", "In", "In", "In", "P", "P", "P", "P", "In", "In", "In", "In", "P", "P", "P", "P", "In", "In", "In", "In", "P", "P", "P", "P", "In", "In", "In", "In", "P", "P", "P", "P", "In", "In", "In", "In", "P", "P", "P", "P", "In", "In", "P", "In", "P", "In", "P", "P", "In", "P", "P", "P", "In", "In", "In", "P", "P", "In", "In", "In", "In", "P", "P", "P", "Mg", "In", "In", "P", "P", "P", "P", "Mg", "Mg", "Mg", "Mg", "Mg", "Cu", "Cu", "Cu", "Cu", "Cu", "Mg", "Mg", "Mg", "Mg", "Mg", "Cu", "Cu", "Cu", "Cu", "Cu", "Cu", "Cu", "Cu", "Cu", "Cu", "Cu", "Cu", "Cu", "Cu", "Cu", "Mg", "Mg", "Mg", "Mg", "Mg", "Cu", "Cu", "Cu", "Cu", "Cu", "Mg", "Mg", "Mg", "Mg", "Mg", "Cu", "Cu", "Cu", "Cu", "Cu", "Cu", "Cu", "Cu", "Cu", "Cu", "Cu", "Cu", "Cu", "Cu", "Cu", "Mg", "Mg", "Mg", "Mg", "Mg", "Cu", "Cu", "Cu", "Cu", "Cu", "Mg", "Mg", "Mg", "Mg", "Mg"], "cartesian_positions_angstrom": [[-7.631, -5.611, -15.654], [-7.609, -8.031, -15.635], [-9.759, -6.807, -15.643], [-7.658, -3.274, -15.611], [-7.608, -0.879, -15.604], [-7.612, -10.357, -15.607], [-3.459, -0.914, -15.589], [-3.47, -5.608, -15.635], [-9.716, -11.536, -15.601], [-5.551, -4.437, -15.608], [-5.527, -9.178, -15.579], [-1.401, -2.077, -15.594], [-3.48, -3.26, -15.548], [-11.803, -10.342, -15.493], [-3.464, -7.992, -15.539], [-9.76, -4.461, -14.143], [-5.501, -6.696, -14.121], [-5.555, -2.126, -14.045], [-5.629, -11.421, -14.02], [-9.685, -9.346, -14.014], [-7.037, -4.449, -13.514], [-6.862, -9.069, -13.494], [-11.097, -11.59, -13.446], [-2.864, -6.694, -13.514], [-8.381, -6.939, -13.328], [-4.21, -4.421, -13.305], [-8.289, -2.032, -13.171], [-2.89, -2.017, -13.045], [-4.104, -8.987, -12.811], [-10.442, -10.202, -11.665], [-2.242, -4.271, -11.628], [-6.188, -10.132, -11.625], [-5.959, -4.209, -11.572], [-8.304, -11.614, -11.51], [-4.148, -5.953, -11.178], [-4.179, -11.633, -11.119], [-8.255, -5.239, -11.046], [-8.356, -7.257, -9.495], [-4.157, -1.293, -9.442], [-10.378, -8.821, -9.401], [-6.317, -8.788, -9.393], [-8.367, -1.523, -9.347], [-6.17, -2.813, -9.395], [-2.186, -2.877, -9.369], [-4.163, -7.464, -9.282], [-6.25, -4.4, -7.343], [-2.093, -4.424, -7.319], [-10.423, -10.328, -7.318], [-6.267, -10.312, -7.317], [-8.34, -5.906, -7.316], [-0.003, 0.003, -7.303], [-4.163, 0.016, -7.282], [-4.179, -5.895, -7.284], [-6.262, -2.952, -5.218], [-2.087, -2.952, -5.218], [-6.262, -8.855, -5.218], [-10.436, -8.855, -5.218], [-8.349, -7.38, -5.218], [-4.174, -7.38, -5.218], [-4.174, -1.476, -5.218], [-8.349, -1.476, -5.218], [-4.174, 0.0, -3.131], [0.0, 0.0, -3.131], [-4.174, -5.904, -3.131], [-8.349, -5.904, -3.131], [-6.262, -4.428, -3.131], [-2.087, -4.428, -3.131], [-6.262, -10.331, -3.131], [-10.436, -10.331, -3.131], [-6.262, -8.855, -1.044], [-10.436, -8.855, -1.044], [-2.087, -2.952, -1.044], [-6.262, -2.952, -1.044], [-4.174, -1.476, -1.044], [-8.349, -1.476, -1.044], [-4.174, -7.38, -1.044], [-8.349, -7.38, -1.044], [-4.174, -5.904, 1.044], [-8.349, -5.904, 1.044], [0.0, 0.0, 1.044], [-4.174, 0.0, 1.044], [-6.262, -10.331, 1.044], [-10.436, -10.331, 1.044], [-2.087, -4.428, 1.044], [-6.262, -4.428, 1.044], [-2.087, -2.952, 3.131], [-6.262, -2.952, 3.131], [-10.436, -8.855, 3.131], [-6.262, -8.855, 3.131], [-4.174, -7.38, 3.131], [-8.349, -7.38, 3.131], [-8.349, -1.476, 3.131], [-4.174, -1.476, 3.131], [0.0, 0.0, 5.218], [-4.174, 0.0, 5.218], [-8.349, -5.904, 5.218], [-4.174, -5.904, 5.218], [-2.087, -4.428, 5.218], [-6.262, -4.428, 5.218], [-10.436, -10.331, 5.218], [-6.262, -10.331, 5.218], [-6.274, -8.846, 7.271], [-6.283, -2.925, 7.277], [-4.171, -7.39, 7.28], [-2.078, -2.944, 7.3], [-8.367, -7.391, 7.307], [-10.439, -8.887, 7.327], [-4.183, -1.484, 7.33], [-8.354, -1.454, 7.326], [-4.184, -5.83, 9.296], [-6.284, -10.369, 9.3], [-6.307, -4.42, 9.342], [-2.046, -4.418, 9.394], [-8.336, -5.966, 9.425], [-4.197, -0.002, 9.421], [-0.022, -0.019, 9.449], [-10.453, -10.335, 9.473], [-4.272, -7.43, 11.247], [-6.352, -8.974, 11.429], [-10.39, -8.649, 11.423], [-6.41, -3.102, 11.504], [-2.041, -3.015, 11.534], [-4.261, -1.612, 11.538], [-8.27, -7.297, 11.584], [-8.378, -1.308, 11.711], [-6.569, -0.043, 13.108], [-5.911, -11.077, 13.281], [-4.224, -6.037, 13.309], [-2.128, -4.487, 13.616], [-4.144, -0.916, 13.666], [-6.348, -4.435, 13.707], [-10.617, -9.456, 13.867], [-8.398, -6.102, 13.868], [-4.258, -3.361, 14.895], [-8.527, -1.169, 15.144], [-8.461, -10.461, 15.032], [-4.296, -8.338, 15.114], [-5.723, -1.098, 15.435], [-5.647, -5.959, 15.482], [-9.75, -8.182, 15.529], [-1.555, -3.492, 15.544], [-5.701, -10.579, 15.708], [-7.11, -3.603, 16.063], [-2.79, -5.857, 16.105], [-7.085, -8.133, 16.166], [-11.264, -10.613, 16.188], [-2.9, -1.073, 16.209], [-7.053, -1.157, 17.531], [-4.971, -2.316, 17.505], [-9.16, -2.322, 17.519], [-9.158, -11.752, 17.579], [-9.138, -7.017, 17.56], [-4.965, -4.665, 17.524], [-4.96, -7.024, 17.592], [-11.212, -8.209, 17.618], [-2.9, -3.501, 17.6], [-7.038, -5.843, 17.606], [-9.148, -9.39, 17.639], [-4.949, -9.397, 17.66], [-9.143, -4.663, 17.665], [-7.077, -10.56, 17.684], [-4.98, -11.76, 17.708], [-11.229, -10.581, 19.16], [-7.052, -8.212, 19.167], [-2.885, -5.846, 19.123], [-7.052, -3.489, 19.088], [-2.885, -1.141, 19.164], [-4.307, -3.478, 19.636], [-8.426, -1.192, 19.634], [-8.47, -10.586, 19.695], [-4.268, -8.195, 19.664], [-8.428, -5.886, 19.65], [-5.673, -1.143, 20.18], [-5.654, -10.574, 20.208], [-9.838, -8.204, 20.202], [-5.656, -5.842, 20.191], [-1.485, -3.489, 20.183], [-5.665, -3.491, 21.717], [-1.481, -1.13, 21.707], [-9.837, -10.58, 21.738], [-5.659, -8.208, 21.716], [-9.836, -5.841, 21.68], [-3.572, -4.663, 21.685], [-7.743, -2.313, 21.718], [-7.751, -11.765, 21.728], [-3.566, -9.39, 21.728], [-7.748, -7.034, 21.73], [-3.571, -2.313, 21.701], [-11.926, -11.759, 21.694], [-7.749, -9.394, 21.719], [-3.572, -7.024, 21.708], [-7.746, -4.669, 21.693], [-5.658, -1.131, 23.23], [-5.66, -10.579, 23.224], [-9.833, -8.209, 23.245], [-5.665, -5.838, 23.238], [-1.486, -3.482, 23.24], [-2.869, -5.823, 23.734], [-7.058, -3.471, 23.778], [-2.876, -1.137, 23.772], [-11.206, -10.599, 23.786], [-7.041, -8.228, 23.77], [-4.271, -3.491, 24.304], [-8.425, -1.126, 24.328], [-8.442, -10.577, 24.326], [-4.264, -8.206, 24.27], [-8.448, -5.835, 24.265]]}}, {"contact_face": "(110)", "contact_strains_percent": [-2.0, -2.0], "area_angstrom2": 98.6, "formula": "Cu65In48Mg36P53", "electron_barrier_eV": 0.2, "hole_barrier_eV": 1.14, "interface_energy_J_per_m2": 0.5, "rough_electron_barriers_at_the_semiconductors_upper_and_lower_faces_from_the_field_in_its_middle_eV": [0.1, 0.3], "depth_of_the_deepest_atom_whose_bonding_differs_from_the_bulks_angstrom": 4.1, "k_mesh": [4, 2, 1], "largest_force_eV_per_angstrom": 0.046, "relaxation_settled": true, "thickest_mixed_layer_angstrom": 3.0, "contact_atoms": 101, "contact_atoms_over_3.6_angstrom_from_the_semiconductors": 59, "structure_from_the_learned_potential": {"lattice_angstrom": [[8.349, 0.0, 0.0], [0.0, 11.807, 0.0], [1.948, -3.421, 40.375]], "species": ["Cu", "Mg", "Mg", "Cu", "Cu", "Mg", "Cu", "Cu", "Cu", "Mg", "Mg", "Mg", "Cu", "Cu", "Cu", "Cu", "Cu", "Cu", "Mg", "Mg", "Mg", "Mg", "Cu", "Mg", "Cu", "Cu", "Cu", "P", "Cu", "Cu", "P", "P", "In", "In", "In", "P", "Mg", "P", "In", "In", "P", "P", "P", "In", "P", "In", "P", "P", "In", "In", "P", "In", "In", "P", "In", "P", "P", "In", "P", "In", "P", "In", "In", "In", "In", "In", "P", "P", "P", "P", "In", "In", "In", "In", "P", "P", "P", "P", "In", "In", "In", "In", "P", "P", "P", "P", "In", "In", "In", "In", "P", "P", "P", "P", "In", "In", "In", "In", "P", "P", "P", "P", "In", "In", "In", "In", "P", "P", "P", "P", "P", "In", "P", "In", "In", "P", "In", "P", "In", "In", "In", "P", "P", "P", "P", "In", "Mg", "P", "In", "P", "Mg", "P", "Mg", "Mg", "Mg", "Cu", "Mg", "Cu", "Cu", "Cu", "Cu", "P", "Cu", "Cu", "Cu", "Cu", "Cu", "Cu", "Cu", "Cu", "Mg", "Mg", "Mg", "Mg", "Mg", "Cu", "Cu", "Cu", "Mg", "Cu", "Cu", "Cu", "Cu", "Cu", "Cu", "Cu", "Cu", "Cu", "Cu", "Cu", "Cu", "Cu", "Mg", "Mg", "Mg", "Mg", "Mg", "Mg", "Cu", "Cu", "Cu", "Cu", "Cu", "Cu", "Cu", "Cu", "Cu", "Cu", "Cu", "Cu", "Mg", "Mg", "Mg", "Mg", "Mg", "Mg", "Cu", "Cu", "Cu", "Cu", "Cu", "Cu"], "cartesian_positions_angstrom": [[3.974, 2.827, -18.146], [1.178, 11.111, -18.038], [6.707, 6.25, -17.98], [8.117, 8.662, -17.922], [5.369, 0.852, -17.992], [3.968, 10.151, -17.947], [2.551, 4.768, -17.869], [1.156, 6.71, -17.838], [6.727, 10.68, -17.847], [3.903, 7.246, -17.842], [6.697, 3.255, -17.828], [1.226, 2.372, -17.844], [3.213, 0.754, -17.02], [4.73, 4.858, -16.756], [0.303, 4.75, -16.642], [6.031, 8.6, -16.575], [7.447, 0.901, -16.576], [1.824, 8.675, -16.524], [8.091, 10.075, -15.738], [4.361, 2.606, -15.611], [5.26, 11.406, -15.557], [8.014, 7.055, -15.475], [3.927, 8.799, -15.415], [2.513, 6.03, -15.365], [2.492, 10.911, -15.37], [5.254, 6.683, -15.301], [0.098, 2.766, -15.274], [1.996, 1.449, -15.326], [6.595, 4.478, -15.122], [0.283, 0.362, -14.379], [0.352, 4.875, -14.087], [4.457, 4.758, -14.065], [6.456, 1.919, -13.832], [1.886, 8.758, -13.669], [6.024, 8.744, -13.645], [4.013, 10.448, -13.523], [2.253, 3.212, -13.441], [8.157, 10.286, -13.228], [8.37, 5.888, -11.629], [4.244, 5.869, -11.622], [2.133, 7.339, -11.552], [6.289, 7.363, -11.512], [2.09, 1.604, -11.481], [4.095, 0.038, -11.374], [6.232, 1.45, -11.353], [0.038, 0.1, -11.237], [8.36, 4.465, -9.476], [4.158, 4.473, -9.458], [2.119, 8.796, -9.406], [6.286, 8.844, -9.4], [4.182, 10.295, -9.365], [6.252, 3.042, -9.363], [2.09, 2.974, -9.358], [0.049, 10.284, -9.302], [8.348, 5.899, -7.324], [6.267, 1.49, -7.324], [6.267, 7.373, -7.31], [4.182, 5.905, -7.314], [2.092, 7.357, -7.304], [4.181, 11.807, -7.294], [2.097, 1.483, -7.298], [0.008, 11.822, -7.266], [2.087, 2.952, -5.218], [2.087, 8.855, -5.218], [6.262, 2.952, -5.218], [6.262, 8.855, -5.218], [0.0, 10.331, -5.218], [0.0, 4.428, -5.218], [4.174, 10.331, -5.218], [4.174, 4.428, -5.218], [4.174, 5.904, -3.131], [4.174, 0.0, -3.131], [0.0, 5.904, -3.131], [0.0, 0.0, -3.131], [2.087, 1.476, -3.131], [2.087, 7.38, -3.131], [6.262, 1.476, -3.131], [6.262, 7.38, -3.131], [6.262, 8.855, -1.044], [6.262, 2.952, -1.044], [2.087, 8.855, -1.044], [2.087, 2.952, -1.044], [4.174, 4.428, -1.044], [4.174, 10.331, -1.044], [0.0, 4.428, -1.044], [0.0, 10.331, -1.044], [0.0, 0.0, 1.044], [0.0, 5.904, 1.044], [4.174, 0.0, 1.044], [4.174, 5.904, 1.044], [6.262, 7.38, 1.044], [6.262, 1.476, 1.044], [2.087, 7.38, 1.044], [2.087, 1.476, 1.044], [2.087, 2.952, 3.131], [2.087, 8.855, 3.131], [6.262, 2.952, 3.131], [6.262, 8.855, 3.131], [0.0, 10.331, 3.131], [0.0, 4.428, 3.131], [4.174, 10.331, 3.131], [4.174, 4.428, 3.131], [4.174, 5.904, 5.218], [4.174, 0.0, 5.218], [0.0, 5.904, 5.218], [0.0, 0.0, 5.218], [2.087, 1.476, 5.218], [2.087, 7.38, 5.218], [6.262, 1.476, 5.218], [6.262, 7.38, 5.218], [4.188, 10.287, 7.249], [1.979, 2.894, 7.289], [8.332, 10.378, 7.305], [6.297, 8.863, 7.3], [6.32, 2.91, 7.32], [8.344, 4.462, 7.326], [2.055, 8.884, 7.333], [4.157, 4.367, 7.386], [4.193, 6.23, 9.183], [0.073, 6.085, 9.299], [4.266, 11.66, 9.348], [2.04, 1.352, 9.382], [6.228, 1.604, 9.541], [6.355, 7.584, 9.531], [2.122, 7.617, 9.568], [8.172, 11.554, 9.605], [4.009, 2.948, 9.838], [4.199, 4.921, 11.459], [7.697, 9.215, 11.48], [8.212, 4.768, 11.491], [1.24, 2.54, 11.514], [4.376, 10.434, 11.618], [6.312, 3.034, 11.908], [3.053, 8.018, 12.138], [1.978, 11.076, 12.306], [6.394, 11.312, 12.304], [6.095, 6.487, 12.32], [1.946, 5.022, 12.392], [4.284, 0.814, 12.464], [0.478, 7.036, 12.422], [3.599, 3.086, 12.626], [8.256, 0.819, 12.856], [5.37, 9.235, 13.418], [0.967, 9.009, 13.658], [3.875, 5.293, 13.733], [2.354, 1.453, 13.804], [8.099, 5.199, 13.765], [6.319, 1.358, 13.898], [4.6, 7.321, 14.747], [3.125, 9.217, 14.788], [7.333, 10.711, 14.864], [1.826, 6.735, 14.864], [4.396, 11.615, 14.937], [1.726, 3.772, 14.957], [7.3, 7.695, 14.899], [1.678, 11.16, 14.952], [5.955, 5.325, 14.982], [7.232, 3.316, 15.061], [4.515, 2.827, 15.072], [0.265, 1.352, 15.07], [1.031, 9.183, 16.127], [3.843, 5.332, 16.165], [6.54, 1.361, 16.31], [5.235, 9.263, 16.027], [8.046, 5.279, 16.191], [2.369, 1.316, 16.275], [7.294, 9.214, 17.38], [1.756, 5.292, 17.454], [4.465, 1.324, 17.513], [5.878, 11.169, 17.436], [0.356, 7.255, 17.432], [3.122, 3.32, 17.459], [0.304, 11.665, 17.45], [3.121, 7.733, 17.381], [5.894, 3.819, 17.52], [3.098, 10.678, 17.43], [5.926, 6.776, 17.419], [0.341, 2.822, 17.484], [5.176, 9.17, 18.566], [7.997, 5.295, 18.691], [2.409, 1.362, 18.765], [1.027, 9.227, 18.677], [3.834, 5.275, 18.687], [6.57, 1.337, 18.749], [3.114, 9.207, 19.905], [5.907, 5.285, 19.974], [0.323, 1.343, 19.978], [1.719, 11.181, 19.968], [4.501, 7.226, 19.908], [7.307, 3.34, 19.948], [4.476, 11.661, 19.921], [7.305, 7.732, 19.924], [1.727, 3.802, 19.964], [7.322, 10.7, 19.911], [1.73, 6.754, 19.926], [4.508, 2.831, 19.995], [1.08, 9.214, 21.241], [3.815, 5.244, 21.23], [6.567, 1.419, 21.197], [5.255, 9.224, 21.008], [7.99, 5.308, 21.225], [2.405, 1.328, 21.269]]}, "structure_relaxed_in_r2scan": {"lattice_angstrom": [[8.349, 0.0, 0.0], [0.0, 11.807, 0.0], [1.954, -3.417, 40.4]], "species": ["Cu", "Mg", "Mg", "Cu", "Cu", "Mg", "Cu", "Cu", "Cu", "Mg", "Mg", "Mg", "Cu", "Cu", "Cu", "Cu", "Cu", "Cu", "Mg", "Mg", "Mg", "Mg", "Cu", "Mg", "Cu", "Cu", "Cu", "P", "Cu", "Cu", "P", "P", "In", "In", "In", "P", "Mg", "P", "In", "In", "P", "P", "P", "In", "P", "In", "P", "P", "In", "In", "P", "In", "In", "P", "In", "P", "P", "In", "P", "In", "P", "In", "In", "In", "In", "In", "P", "P", "P", "P", "In", "In", "In", "In", "P", "P", "P", "P", "In", "In", "In", "In", "P", "P", "P", "P", "In", "In", "In", "In", "P", "P", "P", "P", "In", "In", "In", "In", "P", "P", "P", "P", "In", "In", "In", "In", "P", "P", "P", "P", "P", "In", "P", "In", "In", "P", "In", "P", "In", "In", "In", "P", "P", "P", "P", "In", "Mg", "P", "In", "P", "Mg", "P", "Mg", "Mg", "Mg", "Cu", "Mg", "Cu", "Cu", "Cu", "Cu", "P", "Cu", "Cu", "Cu", "Cu", "Cu", "Cu", "Cu", "Cu", "Mg", "Mg", "Mg", "Mg", "Mg", "Cu", "Cu", "Cu", "Mg", "Cu", "Cu", "Cu", "Cu", "Cu", "Cu", "Cu", "Cu", "Cu", "Cu", "Cu", "Cu", "Cu", "Mg", "Mg", "Mg", "Mg", "Mg", "Mg", "Cu", "Cu", "Cu", "Cu", "Cu", "Cu", "Cu", "Cu", "Cu", "Cu", "Cu", "Cu", "Mg", "Mg", "Mg", "Mg", "Mg", "Mg", "Cu", "Cu", "Cu", "Cu", "Cu", "Cu"], "cartesian_positions_angstrom": [[3.978, 2.837, -18.146], [1.174, 11.102, -18.027], [6.714, 6.254, -17.989], [8.115, 8.67, -17.926], [5.357, 0.849, -17.994], [3.97, 10.147, -17.951], [2.549, 4.787, -17.896], [1.147, 6.712, -17.857], [6.717, 10.687, -17.835], [3.896, 7.25, -17.858], [6.698, 3.255, -17.82], [1.211, 2.372, -17.859], [3.203, 0.766, -17.023], [4.726, 4.866, -16.76], [0.315, 4.745, -16.655], [6.015, 8.612, -16.582], [7.429, 0.913, -16.569], [1.81, 8.685, -16.523], [8.083, 10.09, -15.723], [4.357, 2.6, -15.595], [5.212, 11.419, -15.556], [8.017, 7.057, -15.471], [3.911, 8.824, -15.409], [2.505, 6.058, -15.37], [2.454, 10.917, -15.388], [5.242, 6.7, -15.31], [0.096, 2.766, -15.294], [1.996, 1.469, -15.334], [6.6, 4.517, -15.111], [0.335, 0.371, -14.36], [0.365, 4.877, -14.114], [4.464, 4.776, -14.085], [6.456, 1.853, -13.902], [1.867, 8.722, -13.662], [6.032, 8.738, -13.638], [3.99, 10.412, -13.525], [2.249, 3.218, -13.438], [8.168, 10.292, -13.214], [8.388, 5.861, -11.638], [4.254, 5.85, -11.63], [2.141, 7.322, -11.523], [6.301, 7.351, -11.501], [2.087, 1.6, -11.486], [4.104, 0.041, -11.394], [6.23, 1.467, -11.39], [0.022, 0.111, -11.236], [8.362, 4.452, -9.463], [4.164, 4.462, -9.447], [2.126, 8.791, -9.411], [6.287, 8.843, -9.41], [4.184, 10.297, -9.371], [6.256, 3.023, -9.38], [2.095, 2.962, -9.364], [0.05, 10.282, -9.304], [8.349, 5.896, -7.334], [6.268, 1.49, -7.316], [6.268, 7.378, -7.306], [4.184, 5.903, -7.324], [2.092, 7.359, -7.295], [4.186, 11.804, -7.306], [2.1, 1.478, -7.289], [0.009, 11.819, -7.277], [2.087, 2.952, -5.218], [2.087, 8.855, -5.218], [6.262, 2.952, -5.218], [6.262, 8.855, -5.218], [0.0, 10.331, -5.218], [0.0, 4.428, -5.218], [4.174, 10.331, -5.218], [4.174, 4.428, -5.218], [4.174, 5.904, -3.131], [4.174, 0.0, -3.131], [0.0, 5.904, -3.131], [0.0, 0.0, -3.131], [2.087, 1.476, -3.131], [2.087, 7.38, -3.131], [6.262, 1.476, -3.131], [6.262, 7.38, -3.131], [6.262, 8.855, -1.044], [6.262, 2.952, -1.044], [2.087, 8.855, -1.044], [2.087, 2.952, -1.044], [4.174, 4.428, -1.044], [4.174, 10.331, -1.044], [0.0, 4.428, -1.044], [0.0, 10.331, -1.044], [0.0, 0.0, 1.044], [0.0, 5.904, 1.044], [4.174, 0.0, 1.044], [4.174, 5.904, 1.044], [6.262, 7.38, 1.044], [6.262, 1.476, 1.044], [2.087, 7.38, 1.044], [2.087, 1.476, 1.044], [2.087, 2.952, 3.131], [2.087, 8.855, 3.131], [6.262, 2.952, 3.131], [6.262, 8.855, 3.131], [0.0, 10.331, 3.131], [0.0, 4.428, 3.131], [4.174, 10.331, 3.131], [4.174, 4.428, 3.131], [4.174, 5.904, 5.218], [4.174, 0.0, 5.218], [0.0, 5.904, 5.218], [0.0, 0.0, 5.218], [2.087, 1.476, 5.218], [2.087, 7.38, 5.218], [6.262, 1.476, 5.218], [6.262, 7.38, 5.218], [4.2, 10.285, 7.243], [1.988, 2.911, 7.285], [8.354, 10.389, 7.312], [6.326, 8.873, 7.299], [6.317, 2.925, 7.319], [8.346, 4.477, 7.324], [2.067, 8.875, 7.344], [4.167, 4.39, 7.362], [4.219, 6.216, 9.201], [0.096, 6.085, 9.317], [4.24, 11.666, 9.351], [2.025, 1.355, 9.338], [6.208, 1.603, 9.506], [6.39, 7.604, 9.529], [2.151, 7.614, 9.567], [8.149, 11.538, 9.66], [3.998, 2.921, 9.85], [4.211, 4.881, 11.454], [7.628, 9.167, 11.556], [8.227, 4.744, 11.496], [1.266, 2.527, 11.487], [4.334, 10.481, 11.643], [6.345, 2.974, 11.859], [3.051, 8.038, 12.144], [1.92, 11.058, 12.319], [6.38, 11.301, 12.333], [6.085, 6.443, 12.35], [1.961, 4.996, 12.386], [4.292, 0.818, 12.5], [0.507, 7.013, 12.455], [3.582, 3.076, 12.635], [8.254, 0.875, 12.86], [5.369, 9.257, 13.442], [0.964, 9.005, 13.674], [3.885, 5.294, 13.721], [2.33, 1.435, 13.791], [8.102, 5.188, 13.765], [6.314, 1.356, 13.896], [4.591, 7.327, 14.752], [3.121, 9.226, 14.806], [7.33, 10.72, 14.881], [1.826, 6.737, 14.868], [4.403, 11.622, 14.971], [1.739, 3.771, 14.96], [7.298, 7.704, 14.902], [1.668, 11.164, 14.975], [5.959, 5.337, 14.987], [7.224, 3.318, 15.082], [4.513, 2.827, 15.08], [0.257, 1.368, 15.092], [1.019, 9.182, 16.136], [3.845, 5.329, 16.168], [6.523, 1.352, 16.311], [5.222, 9.259, 16.051], [8.061, 5.276, 16.19], [2.38, 1.309, 16.259], [7.28, 9.204, 17.394], [1.758, 5.295, 17.484], [4.459, 1.326, 17.536], [5.87, 11.17, 17.462], [0.367, 7.254, 17.454], [3.118, 3.312, 17.469], [0.298, 11.67, 17.467], [3.116, 7.736, 17.393], [5.894, 3.818, 17.534], [3.094, 10.678, 17.463], [5.92, 6.77, 17.432], [0.348, 2.814, 17.493], [5.174, 9.169, 18.582], [7.989, 5.3, 18.689], [2.397, 1.352, 18.768], [1.02, 9.227, 18.679], [3.843, 5.275, 18.684], [6.571, 1.336, 18.758], [3.109, 9.193, 19.927], [5.91, 5.286, 19.999], [0.315, 1.329, 19.991], [1.718, 11.17, 19.979], [4.506, 7.223, 19.924], [7.32, 3.344, 19.944], [4.474, 11.668, 19.949], [7.306, 7.726, 19.936], [1.734, 3.803, 19.98], [7.326, 10.702, 19.933], [1.735, 6.742, 19.95], [4.503, 2.836, 19.997], [1.074, 9.209, 21.263], [3.818, 5.232, 21.236], [6.57, 1.431, 21.211], [5.238, 9.231, 21.031], [8.001, 5.311, 21.235], [2.406, 1.33, 21.267]]}}], "notes_on_the_results": {"notes": ["in cells 1 and 3 the two interfaces together are rich in the semiconductor's anions, as the search could choose among a face's endings and add atoms; a real contact with fewer to draw on could have another barrier", "at electron barriers under 0.09 eV the Fermi level is inside r²SCAN's own conduction band, whose electrons may hold the barrier up", "in all of its cells the two crystals have mixed, so the interface isn't abrupt: the barrier there is that of the mixed layer found, and not of the contact's own crystal and face, and the interface energy includes the heat of that reaction, as far as this thin cell and short search let it go", "the search could add or remove atoms at the chemical potentials given, as if from a reservoir, and the interface energy includes what that gained; had the two crystals been their only source, with pure elements left over, the same cells would give 0.62 J/m², or less if those elements reacted in turn"]}, "run_times": ["structure search with the learned potential PET-MAD, 3 runs (153 to 207 atoms): 588 to 1,175 s each on 16 vCPUs (AMD EPYC, Intel Xeon).", "r²SCAN relaxation in our DFT code, 3 runs (153 to 207 atoms): 184 to 1,049 s each on 16 vCPUs (AMD EPYC, Intel Xeon).", "r²SCAN single point in our DFT code (153 atoms): 2,383 s on 16 vCPUs (AMD EPYC).", "r²SCAN single point in our DFT code, 2 runs (202 to 207 atoms): 124 to 141 s each on 60 vCPUs (AMD EPYC)."]}